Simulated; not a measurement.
{"material": "amorphous Si₀.₆Ga₀.₄O₁.₈ on monolayer MoS₂", "family": "amorphous insulators on monolayer channels", "design": {"channel": "MoS2", "host": "Si", "guest": "Ga", "share": 0.4, "nitrogen": 0}, "what": "one periodic stack of amorphous Si₀.₆Ga₀.₄O₁.₈ and monolayer MoS₂, with two interfaces", "formula": "Ga18Mo12H8O85S24Si27", "method": "A stack is periodic, with one perfect trigonal prismatic sheet of 12 formula units between the two faces of a film of the insulator. The film was melted and quenched alone by the learned potential PET-MAD, with every mass set to 25 u, and four hydrogens on each face, which extra anions balance (two H₂O in an oxide). Restraints kept it within 21 Å, the anions apart, and each hydrogen on an anion near its face. That potential, with D3's dispersion, laid the sheet on the film and set the stack's height. Then r²SCAN+rVV10 relaxed its atoms for up to about eight steps at Γ, and r²SCAN at one other k-point lined up the sheet and the film's middle by the potentials at their atoms. The insulator's edges are medians over 6 cells of the glass alone, which PET-MAD quenched and r²SCAN relaxed. They are from PBE0 with 1/ε∞ of exact exchange, in one snapshot of PET-MAD's zero-point and 300 K vibrations. The sheet is cut from the 2H crystal, as r²SCAN+rVV10 relaxes that. Its edges are the free sheet's in HSE06, each moved as spin–orbit coupling moves r²SCAN's. The code is our DFT code, but for the crystal, the spin–orbit shifts and the glass's ε∞, which are VASP's.", "check_against_measurements": {"summary": "This method failed its check, against 20 barriers for holes by photoemission on MoS₂ and WS₂ of one or more layers. A change of insulator was 1.31 eV off (root mean square), where 0.5 was allowed and predicting no change gives 1.28. The values were 1.0 eV off, and the worst, one each of TiO₂ and ZnO, 2.5 eV. Three changes of channel on silica were 0.95 eV off, against 0.57. Six conduction edges by internal photoemission were from 0.4 eV too low to 1.4 eV too high. These figures are from before hydrogen was tethered to the anions in the melt. The channel's gap, which the barrier for electrons subtracts, is unchecked, as are the density, the permittivity and the bonds.", "properties": {}}, "caveats": ["The barriers rest on the dipoles of the film's faces, which the potential and the assumed amount of hydrogen set, and the standard errors leave that out. The potential feels no long-range field, and nothing keeps a film unpolarised. So a stack's barriers are for the film's middle, between faces whose own can differ by 2 eV. An insulator that is grown on a sheet may meet it quite differently, and its screening of the sheet's gap isn't included.", "A stack has a gap if r²SCAN gives it over 0.3 eV at its one k-point. The others are averaged in, and the mean is unsound if they are the majority.", "By our own rule, a cell is partly crystallised if its cations' strongest Bragg peak is over half a perfect crystal's. Glassy ones have 0.15 to 0.4 of it, and some lie between.", "The hybrid's gaps of these glasses can miss those of real films by about 2 eV either way. Silica's is 9.9 eV against a measured 8.9 (Afanas'ev and Stesmans, 2000).", "The quick quench leaves defects in some films, such as molecules of water, or silicon with under four anions."], "against_photoemission": "This very pair wasn't compared. In the check's SiO₂ on monolayer MoS₂, the insulator's conduction edge over the channel's valence edge is 1.41 eV above one group's measured value. In the check's SiO₂ on multilayer MoS₂, the insulator's conduction edge over the channel's valence edge is 0.97 eV above one group's measured value. This design may miss by another amount.", "this_stack": {"electron_barrier_ev": 1.039, "hole_barrier_ev": 4.183, "r2scan_gap_at_one_k_point_ev": 1.905}, "mean_of_all_stacks": {"electron_barrier_ev": 1.469, "hole_barrier_ev": 3.758, "percent_with_a_gap": 100.0}, "partly_crystallised": false, "strongest_bragg_peak_of_the_cations": 0.171, "closest_pair_across_without_hydrogen": {"atoms": "S–O", "angstrom": 2.92}, "hydrogens_on_no_anion": 0, "oxygens_with_two_or_more_hydrogens": 1, "silicons_with_under_four_anions": 0, "quench_ps": 14.4, "structure_from_learned_potential": {"lattice_angstrom": [[11.0, 0.0, 0.0], [-5.5, 9.526, 0.0], [0.0, 0.0, 27.257]], "sites_fractional": [["Mo", 0.173, 0.6585, 0.0578], ["S", 0.8393, 0.3264, 0.0007], ["S", 0.8412, 0.3255, 0.1148], ["Mo", 0.3399, 0.9925, 0.0582], ["S", 0.0066, 0.6613, 0.0019], ["S", 0.008, 0.6579, 0.116], ["Mo", 0.1734, 0.1582, 0.0584], ["S", 0.844, 0.8264, 0.0034], ["S", 0.8391, 0.8257, 0.1161], ["Mo", 0.3393, 0.4913, 0.0569], ["S", 0.0068, 0.1571, 0.0011], ["S", 0.0075, 0.1609, 0.1152], ["Mo", 0.507, 0.8259, 0.0581], ["S", 0.1727, 0.4924, 1.0], ["S", 0.1723, 0.4901, 0.1135], ["Mo", 0.5063, 0.3249, 0.0581], ["S", 0.1728, 0.9912, 0.0018], ["S", 0.1759, 0.9943, 0.1162], ["Mo", 0.6735, 0.6584, 0.0584], ["S", 0.3394, 0.3235, 0.0006], ["S", 0.3399, 0.3271, 0.1147], ["Mo", 0.8408, 0.9932, 0.0589], ["S", 0.5084, 0.6599, 0.0008], ["S", 0.5051, 0.6575, 0.1144], ["Mo", 0.6735, 0.159, 0.058], ["S", 0.3405, 0.8263, 0.0011], ["S", 0.3401, 0.8256, 0.1149], ["Mo", 0.8407, 0.4927, 0.0584], ["S", 0.5062, 0.1584, 0.001], ["S", 0.5071, 0.1589, 0.115], ["Mo", 0.009, 0.8265, 0.0599], ["S", 0.674, 0.4928, 0.0014], ["S", 0.6729, 0.4918, 0.1154], ["Mo", 0.0063, 0.3247, 0.057], ["S", 0.6748, 0.9926, 0.0013], ["S", 0.6728, 0.9929, 0.1154], ["O", 0.4556, 0.2334, 0.3972], ["O", 0.8248, 0.1095, 0.5506], ["O", 0.2321, 0.5939, 0.2101], ["Si", 0.154, 0.7213, 0.698], ["O", 0.303, 0.1079, 0.751], ["Ga", 0.1016, 0.2273, 0.4623], ["Si", 0.9994, 0.58, 0.322], ["O", 0.016, 0.6129, 0.4761], ["Si", 0.8273, 0.3991, 0.5792], ["Si", 0.8951, 0.6152, 0.7686], ["Ga", 0.6833, 0.9444, 0.677], ["O", 0.7913, 0.7667, 0.2867], ["O", 0.9888, 0.5461, 0.8925], ["O", 0.662, 0.4567, 0.6852], ["O", 0.2765, 0.01, 0.3444], ["O", 0.7461, 0.2813, 0.7047], ["O", 0.6846, 0.3121, 0.6108], ["O", 0.6215, 0.6515, 0.8263], ["Ga", 0.2022, 0.0585, 0.531], ["Si", 0.4838, 0.164, 0.2416], ["O", 0.6119, 0.9259, 0.6141], ["Si", 0.7529, 0.0674, 0.3169], ["O", 0.4842, 0.1733, 0.6727], ["O", 0.6359, 0.9034, 0.8342], ["Ga", 0.9634, 0.6864, 0.5275], ["O", 0.812, 0.2357, 0.3214], ["Si", 0.3093, 0.7174, 0.7837], ["O", 0.2709, 0.5105, 0.6188], ["O", 0.2953, 0.4692, 0.2797], ["O", 0.7765, 0.6361, 0.39], ["O", 0.3146, 0.267, 0.3256], ["O", 0.287, 0.0861, 0.4717], ["O", 0.0737, 0.8429, 0.406], ["O", 0.7834, 0.1943, 0.7902], ["O", 0.8396, 0.7148, 0.487], ["O", 0.6334, 0.6733, 0.65], ["O", 0.7294, 0.8151, 0.9051], ["O", 0.9703, 0.6897, 0.8197], ["O", 0.7943, 0.4501, 0.7808], ["O", 0.0575, 0.0931, 0.5111], ["O", 0.9874, 0.1356, 0.4125], ["Si", 0.3273, 0.5505, 0.5631], ["Ga", 0.3394, 0.9593, 0.8546], ["O", 0.5716, 0.9821, 0.7226], ["O", 0.3654, 0.1309, 0.8563], ["Si", 0.3899, 0.4373, 0.3167], ["O", 0.3236, 0.4138, 0.535], ["Si", 0.8444, 0.2173, 0.5072], ["O", 0.7698, 0.1258, 0.4588], ["O", 0.007, 0.6347, 0.7268], ["O", 0.001, 0.9584, 0.2308], ["O", 0.7784, 0.8567, 0.5628], ["Si", 0.3852, 0.1759, 0.3428], ["O", 0.8625, 0.0388, 0.286], ["O", 0.4883, 0.9554, 0.8916], ["Si", 0.4475, 0.3728, 0.5422], ["Ga", 0.4573, 0.8775, 0.2564], ["O", 0.2926, 0.3215, 0.44], ["Si", 0.6474, 0.3093, 0.6678], ["Si", 0.3689, 0.5026, 0.426], ["O", 0.5832, 0.4941, 0.5682], ["O", 0.2682, 0.6936, 0.726], ["O", 0.1755, 0.6364, 0.8194], ["O", 0.6492, 0.2636, 0.2282], ["Si", 0.2387, 0.5797, 0.2694], ["O", 0.5068, 0.8017, 0.205], ["O", 0.0668, 0.7499, 0.3155], ["Ga", 0.1193, 0.531, 0.6126], ["Ga", 0.6224, 0.6759, 0.5835], ["O", 0.0595, 0.8764, 0.5416], ["O", 0.9493, 0.3816, 0.605], ["Si", 0.8675, 0.864, 0.7591], ["Si", 0.9167, 0.9275, 0.2832], ["O", 0.3747, 0.8917, 0.793], ["O", 0.7932, 0.3242, 0.5246], ["Si", 0.4876, 0.5605, 0.79], ["O", 0.5518, 0.4927, 0.3038], ["O", 0.1828, 0.8206, 0.8826], ["O", 0.4029, 0.9993, 0.2318], ["O", 0.879, 0.5641, 0.5753], ["Si", 0.7111, 0.8105, 0.8466], ["O", 0.0769, 0.5169, 0.2896], ["Si", 0.771, 0.9892, 0.5924], ["Ga", 0.9533, 0.6587, 0.4172], ["O", 0.7891, 0.8958, 0.4522], ["Ga", 0.9055, 0.9037, 0.5095], ["Ga", 0.705, 0.6968, 0.4399], ["O", 0.2477, 0.5322, 0.4419], ["O", 0.6033, 0.9975, 0.2928], ["O", 0.8289, 0.5078, 0.3023], ["O", 0.5324, 0.5699, 0.7337], ["O", 0.4174, 0.3995, 0.6569], ["O", 0.0241, 0.9605, 0.7386], ["O", 0.1996, 0.5786, 0.5425], ["O", 0.3509, 0.2101, 0.5708], ["Ga", 0.6857, 0.0073, 0.7782], ["O", 0.8563, 0.0297, 0.6436], ["Ga", 0.4082, 0.2368, 0.8031], ["O", 0.3361, 0.7299, 0.2943], ["Si", 0.1729, 0.0145, 0.7131], ["O", 0.988, 0.5434, 0.3794], ["O", 0.8614, 0.8886, 0.8176], ["Si", 0.388, 0.2369, 0.449], ["Ga", 0.4387, 0.0435, 0.7329], ["Ga", 0.3551, 0.2212, 0.6416], ["O", 0.1853, 0.0881, 0.6616], ["O", 0.3923, 0.2318, 0.2205], ["O", 0.3871, 0.5098, 0.3683], ["O", 0.5561, 0.2105, 0.7737], ["Ga", 0.7307, 0.6088, 0.3211], ["O", 0.4972, 0.3356, 0.4906], ["O", 0.5112, 0.2033, 0.3042], ["Si", 0.1114, 0.8905, 0.3496], ["O", 0.024, 0.9608, 0.3289], ["O", 0.7356, 0.9979, 0.3719], ["O", 0.0138, 0.3219, 0.4911], ["O", 0.1381, 0.6859, 0.6414], ["O", 0.4787, 0.6826, 0.5544], ["Ga", 0.1153, 0.5215, 0.4822], ["Si", 0.5596, 0.5258, 0.6801], ["O", 0.7579, 0.9131, 0.7375], ["O", 0.8202, 0.7016, 0.7488], ["O", 0.4077, 0.3985, 0.8066], ["Si", 0.821, 0.0414, 0.4219], ["Si", 0.0806, 0.6747, 0.8553], ["O", 0.2204, 0.8933, 0.7053], ["Ga", 0.7282, 0.3127, 0.2885], ["Si", 0.7281, 0.2886, 0.764], ["O", 0.52, 0.5932, 0.4513], ["O", 0.4032, 0.6469, 0.7949], ["H", 0.0243, 0.8882, 0.2214], ["H", 0.3286, 0.6534, 0.1982], ["H", 0.2924, 0.1697, 0.2181], ["H", 0.5748, 0.7773, 0.2163], ["H", 0.0387, 0.5177, 0.9143], ["H", 0.4584, 0.9009, 0.9217], ["H", 0.8146, 0.8255, 0.9189], ["H", 0.5509, 0.9303, 0.8712]]}, "structure_after_r2scan": {"lattice_angstrom": [[11.0, 0.0, 0.0], [-5.5, 9.526, 0.0], [0.0, 0.0, 27.257]], "sites_fractional": [["Mo", 0.1806, 0.6411, 0.0576], ["S", 0.846, 0.3087, 0.0005], ["S", 0.8479, 0.3081, 0.1152], ["Mo", 0.3474, 0.9759, 0.0578], ["S", 0.0137, 0.6418, 0.0014], ["S", 0.0153, 0.6412, 0.1158], ["Mo", 0.1803, 0.1418, 0.0575], ["S", 0.8492, 0.8078, 0.002], ["S", 0.847, 0.8083, 0.1155], ["Mo", 0.3469, 0.4749, 0.0566], ["S", 0.0131, 0.1406, 0.0001], ["S", 0.014, 0.1425, 0.1149], ["Mo", 0.5148, 0.8089, 0.0578], ["S", 0.1796, 0.4748, 0.9995], ["S", 0.18, 0.4729, 0.1137], ["Mo", 0.5136, 0.3086, 0.0578], ["S", 0.1804, 0.9747, 0.0006], ["S", 0.1818, 0.9767, 0.1156], ["Mo", 0.6802, 0.6408, 0.058], ["S", 0.3472, 0.3076, 0.9999], ["S", 0.3464, 0.3097, 0.1144], ["Mo", 0.8472, 0.9755, 0.0579], ["S", 0.5151, 0.6425, 0.0002], ["S", 0.5126, 0.6405, 0.1147], ["Mo", 0.6803, 0.1419, 0.0581], ["S", 0.3483, 0.8092, 0.0005], ["S", 0.3474, 0.8087, 0.1146], ["Mo", 0.847, 0.4751, 0.0584], ["S", 0.514, 0.1424, 0.0006], ["S", 0.5134, 0.1421, 0.1152], ["Mo", 0.0154, 0.8086, 0.0586], ["S", 0.6808, 0.475, 0.0007], ["S", 0.6797, 0.4745, 0.1156], ["Mo", 0.0133, 0.3077, 0.057], ["S", 0.6811, 0.9763, 0.0007], ["S", 0.6807, 0.9753, 0.1154], ["O", 0.4551, 0.2383, 0.3977], ["O", 0.8218, 0.1156, 0.5502], ["O", 0.2228, 0.5952, 0.2115], ["Si", 0.1536, 0.7285, 0.6959], ["O", 0.3018, 0.1139, 0.7507], ["Ga", 0.1029, 0.2352, 0.4633], ["Si", 0.9969, 0.5805, 0.3237], ["O", 0.0128, 0.6169, 0.4767], ["Si", 0.828, 0.4056, 0.5788], ["Si", 0.8955, 0.6233, 0.7649], ["Ga", 0.682, 0.9547, 0.6774], ["O", 0.7901, 0.77, 0.2876], ["O", 0.9714, 0.5488, 0.8861], ["O", 0.6612, 0.4626, 0.6839], ["O", 0.2727, 0.0128, 0.3466], ["O", 0.7453, 0.2875, 0.7044], ["O", 0.6862, 0.3162, 0.6107], ["O", 0.62, 0.6572, 0.8265], ["Ga", 0.201, 0.0641, 0.5314], ["Si", 0.4812, 0.1626, 0.2426], ["O", 0.6095, 0.9287, 0.6143], ["Si", 0.753, 0.0695, 0.3172], ["O", 0.4834, 0.1795, 0.6723], ["O", 0.6348, 0.9098, 0.8338], ["Ga", 0.9615, 0.6925, 0.5278], ["O", 0.8091, 0.2369, 0.3231], ["Si", 0.3077, 0.7236, 0.7827], ["O", 0.2752, 0.52, 0.6176], ["O", 0.2941, 0.4717, 0.2798], ["O", 0.7754, 0.6403, 0.3908], ["O", 0.3127, 0.2693, 0.3262], ["O", 0.2849, 0.0919, 0.4721], ["O", 0.0717, 0.8446, 0.4084], ["O", 0.7814, 0.2011, 0.79], ["O", 0.8336, 0.719, 0.4896], ["O", 0.6313, 0.6785, 0.6497], ["O", 0.7282, 0.8282, 0.9049], ["O", 0.9788, 0.7051, 0.8138], ["O", 0.7962, 0.4594, 0.7793], ["O", 0.0575, 0.1006, 0.5121], ["O", 0.9898, 0.1422, 0.4135], ["Si", 0.3291, 0.5582, 0.5617], ["Ga", 0.3363, 0.9621, 0.8552], ["O", 0.5706, 0.9904, 0.7227], ["O", 0.3634, 0.134, 0.8553], ["Si", 0.3887, 0.4393, 0.3165], ["O", 0.3231, 0.4198, 0.5341], ["Si", 0.8442, 0.2245, 0.5068], ["O", 0.7714, 0.1332, 0.4582], ["O", 0.0019, 0.638, 0.7214], ["O", 0.0078, 0.9629, 0.2341], ["O", 0.7799, 0.8652, 0.5642], ["Si", 0.3831, 0.1782, 0.3434], ["O", 0.8647, 0.0436, 0.2866], ["O", 0.4822, 0.9567, 0.8926], ["Si", 0.4465, 0.3783, 0.5422], ["Ga", 0.4569, 0.8766, 0.2569], ["O", 0.2927, 0.327, 0.4403], ["Si", 0.6467, 0.3147, 0.6673], ["Si", 0.3693, 0.5077, 0.4256], ["O", 0.5809, 0.4989, 0.5688], ["O", 0.2656, 0.7003, 0.725], ["O", 0.1744, 0.6405, 0.8183], ["O", 0.6467, 0.2632, 0.2295], ["Si", 0.2361, 0.5818, 0.2704], ["O", 0.5023, 0.7972, 0.2061], ["O", 0.0628, 0.7507, 0.3183], ["Ga", 0.122, 0.5385, 0.6113], ["Ga", 0.6228, 0.6827, 0.5835], ["O", 0.0587, 0.8824, 0.5418], ["O", 0.9522, 0.3891, 0.6034], ["Si", 0.865, 0.8696, 0.7582], ["Si", 0.9172, 0.9307, 0.2847], ["O", 0.3727, 0.8978, 0.7925], ["O", 0.7924, 0.3311, 0.5241], ["Si", 0.487, 0.5672, 0.79], ["O", 0.5511, 0.4938, 0.304], ["O", 0.1786, 0.8222, 0.8816], ["O", 0.4008, 0.9979, 0.2337], ["O", 0.8777, 0.5701, 0.5757], ["Si", 0.71, 0.817, 0.8467], ["O", 0.0748, 0.5182, 0.2916], ["Si", 0.7693, 0.9968, 0.5926], ["Ga", 0.9504, 0.6599, 0.4174], ["O", 0.7905, 0.9028, 0.4531], ["Ga", 0.9051, 0.9106, 0.5104], ["Ga", 0.7056, 0.7038, 0.4404], ["O", 0.247, 0.5361, 0.4416], ["O", 0.6033, 0.9968, 0.2935], ["O", 0.8267, 0.5087, 0.3042], ["O", 0.5347, 0.5762, 0.734], ["O", 0.414, 0.4047, 0.6585], ["O", 0.0221, 0.9671, 0.7381], ["O", 0.2011, 0.586, 0.5413], ["O", 0.3501, 0.2169, 0.5711], ["Ga", 0.6849, 0.0141, 0.7786], ["O", 0.8544, 0.0443, 0.6439], ["Ga", 0.4062, 0.2433, 0.8033], ["O", 0.3342, 0.7311, 0.2957], ["Si", 0.1711, 0.0208, 0.713], ["O", 0.9851, 0.5424, 0.3812], ["O", 0.8589, 0.8924, 0.8166], ["Si", 0.3874, 0.2421, 0.4492], ["Ga", 0.438, 0.0509, 0.7337], ["Ga", 0.354, 0.2278, 0.6418], ["O", 0.1837, 0.0954, 0.6616], ["O", 0.3883, 0.2297, 0.2225], ["O", 0.3878, 0.5135, 0.3681], ["O", 0.5556, 0.2198, 0.7731], ["Ga", 0.7298, 0.6111, 0.3212], ["O", 0.4968, 0.3408, 0.4908], ["O", 0.5089, 0.2027, 0.3055], ["Si", 0.1083, 0.8926, 0.3518], ["O", 0.0179, 0.9608, 0.3323], ["O", 0.7374, 0.9999, 0.3723], ["O", 0.0142, 0.329, 0.4918], ["O", 0.1452, 0.6965, 0.6389], ["O", 0.4812, 0.6895, 0.5527], ["Ga", 0.1147, 0.528, 0.4813], ["Si", 0.5586, 0.5318, 0.6802], ["O", 0.7557, 0.9198, 0.7368], ["O", 0.8181, 0.7082, 0.746], ["O", 0.4055, 0.4047, 0.8061], ["Si", 0.8232, 0.0477, 0.422], ["Si", 0.077, 0.6802, 0.8526], ["O", 0.2174, 0.8993, 0.7043], ["Ga", 0.7255, 0.3129, 0.2895], ["Si", 0.7279, 0.2966, 0.7638], ["O", 0.5201, 0.5983, 0.4513], ["O", 0.4038, 0.655, 0.793], ["H", 0.0197, 0.8881, 0.2213], ["H", 0.3176, 0.6494, 0.198], ["H", 0.2888, 0.1664, 0.219], ["H", 0.5732, 0.775, 0.2159], ["H", 0.0033, 0.5318, 0.9168], ["H", 0.4519, 0.9004, 0.9226], ["H", 0.7746, 0.7897, 0.9241], ["H", 0.548, 0.9363, 0.8729]]}, "definitions": "The barrier for holes is the channel's valence edge less the insulator's, and that for electrons is the insulator's conduction edge less the channel's. By our own rule, the glass's valence edge passes over one filled level for every 20 anions, which in oxides usually puts it 0.2 to 0.7 eV under the highest, and with nitrogen can put it further. Its conduction edge passes over up to as many empty levels that are spread over fewer than ten atoms.", "run_times": ["r²SCAN and HSE06 on the channel in our DFT code, 2 runs (3 to 12 atoms): 8 to 30 s each on 16 vCPUs (AMD EPYC, Intel Xeon).", "melt, quench and vibrations of the glass with PET-MAD, 6 runs (112 atoms): 2,393 to 4,398 s each on 4 vCPUs (AMD EPYC).", "r²SCAN relaxation of the glass in our DFT code, 6 runs (112 atoms): 117 to 2,294 s each on 16 vCPUs (AMD EPYC, Intel Xeon).", "levels of the glass in our DFT code, once with HSE06 and twice with dielectric-dependent PBE0, 6 runs (112 atoms): 257 to 358 s each on 16 vCPUs (AMD EPYC).", "melt and quench of the film with PET-MAD, 16 runs (138 atoms): 972 to 2,376 s each on 4 vCPUs (AMD EPYC, Intel Xeon).", "relaxation of the sheet on the film with PET-MAD and D3, 16 runs (174 atoms): 334 to 1,632 s each on 4 vCPUs (AMD EPYC, Intel Xeon).", "r²SCAN+rVV10 relaxation of the stack in our DFT code, 16 runs (174 atoms): 50 to 188 s each on 16 vCPUs (AMD EPYC, Intel Xeon)."]}